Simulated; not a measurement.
{"formula": "Sc3CoSn", "space_group": "P6_3/mmc", "property": "a calculation that gave no result", "of": {"calculation": "the spins' linear response", "settings": {"transition": "Néel", "functional": "r2SCAN"}}, "method": {"name": "the spins' linear response, for the crystal as relaxed in r²SCAN", "program": "dft"}, "notes": ["The remaining notes are on the crystal's structure and ground state.", "r²SCAN puts the magnetic metals Cr, Fe and Co too low in energy beside many of their compounds, so one that has been made can seem unstable, most of all where that element is among its competing phases."], "caution": "The crystal's structure or ground state is in some doubt; see the notes after the results.", "structure": {"cell": {"a": 6.898, "c": 5.07}, "sites": [["Sc", "6h", 0.8257, 0.6514, 0.25], ["Co", "2a", 0, 0, 0], ["Sn", "2c", "1/3", "2/3", 0.25]], "relaxed_in": "r²SCAN", "starting_structure": "a calculated one from the Alexandria database"}, "ground_state": {"method": "r²SCAN", "program": "dft", "energy_above_hull_meV_per_atom": 103, "magnetic_order": "antiferromagnetic"}, "notes_on_the_results": {"notes": ["The calculation in r²SCAN gave no ordering temperature. The response couldn't be completed, as happens where a moment dies on the finer mesh or the state is unstable, so there are no values.", "The remaining notes are on the crystal's structure and ground state.", "DFT often gives a metal weak moments that the real one lacks, so this one's may not be real."]}, "run_times": {"this_calculation": ["r²SCAN single point (10 atoms, 96 k-points, spin-polarised, light settings): 25 s on 4 vCPUs (Intel Xeon).", "r²SCAN single point with exchange couplings, stopped by an error (10 atoms, 490 k-points, spin-polarised): 56 s on 16 vCPUs (Intel Xeon).", "Together these used 17 vCPU-minutes."]}}